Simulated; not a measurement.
{"formula": "La2Mg3Zn3Ge3", "space_group": "P-62m", "property": "orbital make-up of the electronic states", "method": {"name": "r²SCAN, with Löwdin's projections of the states", "program": "our DFT code", "known_error": "In our tests on 61 crystals, our DFT code and VASP agreed within 0.05 eV on a centre and 1 point on a share nine times in ten, but another choice of orbitals often changes a share by 10 to 60% of itself, and typically moves a centre by 0.1 eV, or by 0.3 for an early metal's d and 0.7 for a metal's p."}, "notes": ["Our DFT code projects the states on free atoms' orbitals, made orthogonal by Löwdin's method, and our own script averages over energy, so counts and shares are approximate.", "A shell's centre is the mean energy of the middle 80% of its filled states, over all its element's atoms, and its marks are the means around their 10% and 90% points. Its count includes its share of the bonds, so a formally empty shell has one too.", "In our tests against measurement (in arXiv:1505.05245 and arXiv:2007.11150), r²SCAN put the d states of Zn and Cd 1.6 to 3.2 eV too high.", "Energies are from the Fermi level, and states are counted down to −12 eV, or −17 for La 5d, Zn 3d, Ge 4s and Ge 4p. A shell may have gaps between its marks, so its centre is a mean and needn't be a level. Weight in a distant band can pull a mark far out, and the centre too.", "Densities of states are of both spins, and are converged to about 5%, except beside narrow peaks and in dips. Those at the Fermi level are averaged over about 0.1 eV, so beside a steep edge they take in its tail.", "The d shell of La is wide enough to take in part of the neighbours' states, so its weight in the filled states and at the Fermi level can be too high.", "The f shell of La is empty in the free atom, so its count is mixed in from other states, and its weight in the filled states and at the Fermi level depends much on the projection."], "caution": "Some of these results are doubtful; see the notes after them.", "structure": {"cell": {"a": 7.947, "c": 4.172}, "sites": [["La", "2c", "1/3", "2/3", 0], ["Mg", "3g", 0.2765, 0, 0.5], ["Zn", "3f", 0.8095, 0, 0], ["Ge", "3g", 0.6161, 0, 0.5]], "relaxed_in": "r²SCAN", "starting_structure": "a calculated one, made by putting other elements into a structure from the Materials Project or the Crystallography Open Database and relaxing it with the learned potential PET-OMat"}, "values": {"filled_shells": {"La 5d": {"electrons_per_atom": 2.5, "centre_eV": -2.54, "lower_mark_eV": -7.3, "upper_mark_eV": -0.8}, "La 4f": {"electrons_per_atom": 0.2, "centre_eV": -1.75, "lower_mark_eV": -4.9, "upper_mark_eV": -0.6}, "Zn 3d": {"electrons_per_atom": 10.0, "centre_eV": -7.88, "lower_mark_eV": -8.2, "upper_mark_eV": -7.5}, "Ge 4s": {"electrons_per_atom": 1.5, "centre_eV": -8.93, "lower_mark_eV": -9.9, "upper_mark_eV": -5.1}, "Ge 4p": {"electrons_per_atom": 3.8, "centre_eV": -2.72, "lower_mark_eV": -5.2, "upper_mark_eV": -1.2}}, "states_at_the_fermi_level_per_eV_per_atom": 0.081, "mean_states_per_eV_per_atom_in_ranges_from_the_fermi_level": {"−1.5 to 0 eV": 0.29, "−0.3 to 0 eV": 0.037, "0 to 0.3 eV": 0.24, "0 to 1.5 eV": 0.45}, "shares_at_the_fermi_level_percent": {"La 5d": 40, "Ge 4p": 14, "La 4f": 4, "Ge 4s": 1, "Zn 3d": 1, "the rest": 40}, "states_at_the_fermi_level_per_eV_per_atom_of_its_element": {"La 5d": 0.18, "La 4f": 0.02, "Zn 3d": 0.002, "Ge 4s": 0.004, "Ge 4p": 0.04}}, "ground_state": {"method": "r²SCAN", "program": "our DFT code", "energy_above_hull_meV_per_atom": 0, "magnetic_order": "none"}, "notes_on_the_results": {"notes": ["Within 1.5 eV of the Fermi level the density of states, per eV and atom and averaged over about 0.1 eV, is highest (1.07) at the upper end of that range. Within 1.5 eV of the Fermi level it is lowest (0.031) at −0.15 eV.", "The rest of the states lies in shells that aren't named, such as most elements' outer s, or in no orbital, as between the atoms. At the Fermi level it is so large that the named shells are a poor description. Most metals' empty p shells aren't projected on, so their neighbours' counts and shares take in part of that weight."]}, "run_times": {"this_property": ["Our DFT code, r²SCAN single point with density of states (11 atoms, 225 k-points, 1,600-point k-mesh for the density of states): 34 s on 16 vCPUs (AMD EPYC)."]}}